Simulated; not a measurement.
{"material": "amorphous Zn₀.₆Mg₀.₄O₁ on 4H-SiC", "family": "amorphous insulators on GaN and silicon carbide", "design": {"channel": "4H-SiC", "host": "Zn", "guest": "Mg", "share": 0.4, "nitrogen": 0}, "what": "one cell of amorphous Zn₀.₆Mg₀.₄O₁", "formula": "Mg28Zn42O70", "method": "Quenched from the melt with the learned potential PET-MAD, which also gave the vibrations, and relaxed with its cell in r²SCAN (our DFT code). The gap with vibrations is from one snapshot, so its difference from the gap at rest is noisy. A gap is at Γ. It passes over one filled level for every 20 anions, and up to as many empty ones that are spread over fewer than ten atoms. The optical permittivity is from r²SCAN in VASP.", "check_against_measurements": {"summary": "Barriers for holes were compared with 18 photoemission values from three groups, mostly of simple oxides on GaN. A change of insulator within one group's values was 0.63 eV off, against 1.03 eV for predicting no change, but among the metal oxides alone it was hardly better than predicting no change. Barriers for electrons failed the same check (1.6 eV off, no better than no change), and oxynitrides, the interface's own dipole and the other properties are unchecked.", "properties": {"barrier for holes": {"bar": "missed, with an error in a change of 0.63 eV, where 0.5 was allowed and predicting no change gives 1.03", "least_change_taken_as_resolved": "0.65 eV"}}, "failed": {"barrier for electrons": "an error in a change of 1.63 eV, against a bar of 0.50 and 1.60 for predicting no change"}}, "known_limit": "Against 12 measured cases on GaN and SiC, ten of this method's conduction edges were within about 0.8 eV, as often high as low. MgO's was about 3 eV too low, and that of an oxide of Al and Ti 1.5 eV too high. So a change in the barrier for electrons between insulators was no better than predicting none.", "caveats": ["By our own rule, a cell is partly crystallised if its cations' strongest Bragg peak is over half a perfect crystal's. Glassy ones have 0.15 to 0.4 of it, and some lie between.", "The hybrid's gaps of these glasses can miss those of real films by about 2 eV either way. Silica's is 9.9 eV against a measured 8.9 (Afanas'ev and Stesmans, 2000), and MgO's barriers on GaN are 2.3 eV for holes and 0.1 for electrons, against a measured 1.2 and 2.8 (Supardan and colleagues, 2019)."], "quench_ps": 14.7, "partly_crystallised": false, "density_g_cm3": 4.222, "optical_permittivity_zz": 3.546, "gap_ev": {"r2scan": 1.803, "hse06": 2.964, "dielectric_dependent_pbe0": 3.994, "dielectric_dependent_pbe0_with_vibrations": 3.833}, "cations": {"Mg": {"anions_around": 4.286, "median_bond_angstrom": 1.99}, "Zn": {"anions_around": 3.738, "median_bond_angstrom": 1.968}}, "largest_force_left_ev_angstrom": 0.04, "structure_from_learned_potential": {"lattice_angstrom": [[12.167, 0.0, 0.0], [0.0, 12.167, 0.0], [0.0, 0.0, 12.167]], "sites_fractional": [["Zn", 0.7484, 0.8117, 0.8719], ["O", 0.1231, 0.2364, 0.4512], ["O", 0.0884, 0.5005, 0.7006], ["Mg", 0.4197, 0.163, 0.3045], ["O", 0.5054, 0.0151, 0.2931], ["Zn", 0.7962, 0.7579, 0.386], ["Mg", 0.5175, 0.2416, 0.0587], ["O", 0.6741, 0.2252, 0.7172], ["O", 0.759, 0.5545, 0.0387], ["Mg", 0.0952, 0.7931, 0.8692], ["O", 0.9371, 0.3538, 0.3688], ["O", 0.8887, 0.5564, 0.8604], ["O", 0.1059, 0.0089, 0.3638], ["Mg", 0.9065, 0.9698, 0.8452], ["O", 0.2562, 0.7265, 0.5626], ["O", 0.0413, 0.5347, 0.4613], ["Mg", 0.4115, 0.7675, 0.6039], ["Zn", 0.8895, 0.5044, 0.4044], ["Mg", 0.5149, 0.8587, 0.8507], ["Zn", 0.3947, 0.2732, 0.7387], ["O", 0.8957, 0.9039, 0.6903], ["O", 0.6017, 0.3675, 0.9869], ["Mg", 0.7572, 0.0716, 0.4385], ["Zn", 0.2867, 0.3482, 0.2041], ["O", 0.6605, 0.5343, 0.7967], ["O", 0.9417, 0.8051, 0.4555], ["O", 0.734, 0.4781, 0.4528], ["O", 0.9591, 0.9417, 0.2004], ["Mg", 0.8892, 0.6502, 0.9932], ["Mg", 0.448, 0.0541, 0.9298], ["O", 0.3781, 0.1649, 0.0176], ["Zn", 0.633, 0.5991, 0.9463], ["Mg", 0.3531, 0.253, 0.5086], ["Zn", 0.8809, 0.1905, 0.9172], ["Mg", 0.7105, 0.549, 0.2985], ["Mg", 0.5972, 0.157, 0.5915], ["O", 0.2671, 0.1921, 0.2305], ["O", 0.6549, 0.6779, 0.3908], ["O", 0.2479, 0.7597, 0.9209], ["Zn", 0.2665, 0.7407, 0.4092], ["Zn", 0.7613, 0.3353, 0.5031], ["O", 0.2457, 0.2861, 0.7891], ["Mg", 0.1295, 0.1585, 0.3049], ["O", 0.7433, 0.9773, 0.8476], ["O", 0.1213, 0.0169, 0.6336], ["Zn", 0.6409, 0.5825, 0.5183], ["Mg", 0.4241, 0.4934, 0.6749], ["Zn", 0.9004, 0.3427, 0.2147], ["O", 0.2912, 0.0578, 0.8351], ["O", 0.7097, 0.7621, 0.7222], ["Zn", 0.7938, 0.5998, 0.7399], ["O", 0.7654, 0.1144, 0.2718], ["O", 0.0083, 0.2035, 0.2081], ["Zn", 0.3839, 0.0388, 0.7023], ["Zn", 0.1788, 0.0779, 0.4963], ["Zn", 0.6564, 0.9958, 0.2496], ["Mg", 0.5704, 0.8265, 0.0733], ["O", 0.8732, 0.807, 0.9684], ["O", 0.9101, 0.0796, 0.4844], ["O", 0.3601, 0.6122, 0.3652], ["Zn", 0.9626, 0.2295, 0.4742], ["O", 0.3998, 0.382, 0.1017], ["Zn", 0.8538, 0.8776, 0.1072], ["Zn", 0.1578, 0.8922, 0.2631], ["Zn", 0.7363, 0.9136, 0.6736], ["Zn", 0.1879, 0.6487, 0.0276], ["Mg", 0.8455, 0.4361, 0.9563], ["Zn", 0.8962, 0.0945, 0.1883], ["O", 0.3294, 0.1083, 0.4403], ["O", 0.0889, 0.7592, 0.7111], ["O", 0.4779, 0.3905, 0.7943], ["Zn", 0.2972, 0.8782, 0.0076], ["Zn", 0.0455, 0.2587, 0.0605], ["Zn", 0.1892, 0.8665, 0.6318], ["Mg", 0.3635, 0.6622, 0.86], ["Zn", 0.8384, 0.2484, 0.7167], ["O", 0.2115, 0.4402, 0.3079], ["Zn", 0.9648, 0.4874, 0.6012], ["Zn", 0.6821, 0.2511, 0.2918], ["O", 0.4811, 0.8193, 0.4614], ["O", 0.4493, 0.907, 0.997], ["O", 0.3396, 0.9215, 0.61], ["Mg", 0.6422, 0.3627, 0.826], ["O", 0.2985, 0.5582, 0.7568], ["O", 0.6981, 0.9188, 0.1148], ["O", 0.8119, 0.3155, 0.8624], ["O", 0.288, 0.6026, 0.1227], ["O", 0.877, 0.6203, 0.6127], ["O", 0.4512, 0.7495, 0.7597], ["Zn", 0.2652, 0.0994, 0.1065], ["O", 0.0533, 0.6552, 0.9589], ["O", 0.4695, 0.5903, 0.9653], ["Zn", 0.1857, 0.6332, 0.6657], ["O", 0.7476, 0.3879, 0.2323], ["Mg", 0.5832, 0.6648, 0.7354], ["Mg", 0.2633, 0.1979, 0.9139], ["O", 0.3248, 0.4029, 0.5769], ["Mg", 0.5011, 0.6931, 0.3475], ["Zn", 0.9451, 0.7674, 0.6186], ["O", 0.6759, 0.2153, 0.4592], ["O", 0.0603, 0.9464, 0.8896], ["Mg", 0.3362, 0.464, 0.4238], ["O", 0.895, 0.3327, 0.5942], ["O", 0.7434, 0.9134, 0.3724], ["O", 0.2001, 0.9514, 0.1109], ["O", 0.8639, 0.6293, 0.3073], ["Mg", 0.2293, 0.5927, 0.2642], ["Zn", 0.0394, 0.5635, 0.8303], ["O", 0.4945, 0.7558, 0.1944], ["Mg", 0.0939, 0.3925, 0.4002], ["O", 0.4411, 0.1785, 0.6269], ["O", 0.302, 0.8772, 0.3346], ["O", 0.6643, 0.0068, 0.5678], ["O", 0.1399, 0.7248, 0.2995], ["Mg", 0.1344, 0.0559, 0.7944], ["O", 0.4093, 0.3284, 0.3731], ["O", 0.9407, 0.1237, 0.7716], ["O", 0.6161, 0.7605, 0.9366], ["Mg", 0.6632, 0.4445, 0.1095], ["Zn", 0.6143, 0.8919, 0.4643], ["Zn", 0.4924, 0.3875, 0.2493], ["O", 0.5441, 0.2372, 0.2169], ["Mg", 0.9608, 0.0353, 0.6294], ["O", 0.516, 0.0051, 0.7878], ["O", 0.1319, 0.1526, 0.9954], ["Zn", 0.446, 0.6063, 0.127], ["O", 0.5638, 0.5262, 0.2157], ["Zn", 0.3776, 0.9577, 0.4561], ["Zn", 0.4521, 0.4317, 0.9542], ["Zn", 0.0585, 0.0039, 0.0389], ["Zn", 0.717, 0.0357, 0.0063], ["Zn", 0.6399, 0.1022, 0.8121], ["Mg", 0.9554, 0.9504, 0.3786], ["O", 0.9468, 0.3731, 0.0633], ["O", 0.5971, 0.1262, 0.9695], ["O", 0.5161, 0.6028, 0.6019], ["Zn", 0.2206, 0.4149, 0.7103], ["Zn", 0.0131, 0.6795, 0.3807], ["O", 0.8847, 0.0724, 0.0172], ["Zn", 0.4296, 0.8877, 0.2472]]}, "structure_after_r2scan": {"lattice_angstrom": [[12.299, 0.118, 0.017], [0.118, 11.979, 0.232], [0.017, 0.232, 12.143]], "sites_fractional": [["Zn", 0.7441, 0.814, 0.88], ["O", 0.1233, 0.2353, 0.4508], ["O", 0.0883, 0.493, 0.7046], ["Mg", 0.4186, 0.1639, 0.3009], ["O", 0.4949, 0.012, 0.2741], ["Zn", 0.793, 0.7608, 0.3817], ["Mg", 0.518, 0.2451, 0.0621], ["O", 0.6727, 0.2258, 0.7175], ["O", 0.7596, 0.5548, 0.0375], ["Mg", 0.0952, 0.7909, 0.8654], ["O", 0.9414, 0.3578, 0.3667], ["O", 0.8916, 0.5625, 0.8599], ["O", 0.113, 0.0084, 0.3654], ["Mg", 0.9066, 0.961, 0.8492], ["O", 0.2545, 0.727, 0.5627], ["O", 0.0389, 0.535, 0.4635], ["Mg", 0.4055, 0.7697, 0.607], ["Zn", 0.8878, 0.5071, 0.4069], ["Mg", 0.5033, 0.8515, 0.8647], ["Zn", 0.4037, 0.2696, 0.7352], ["O", 0.8958, 0.8992, 0.6947], ["O", 0.6041, 0.3703, 0.9889], ["Mg", 0.7584, 0.0667, 0.437], ["Zn", 0.2866, 0.3587, 0.2017], ["O", 0.6616, 0.5321, 0.7994], ["O", 0.939, 0.8044, 0.4572], ["O", 0.7338, 0.4792, 0.4538], ["O", 0.9581, 0.9357, 0.2133], ["Mg", 0.8938, 0.6479, 0.9964], ["Mg", 0.4669, 0.0527, 0.9527], ["O", 0.3792, 0.167, 0.0132], ["Zn", 0.6316, 0.5979, 0.947], ["Mg", 0.357, 0.2481, 0.5096], ["Zn", 0.892, 0.187, 0.9131], ["Mg", 0.7071, 0.5518, 0.2974], ["Mg", 0.6003, 0.1563, 0.5918], ["O", 0.2655, 0.1986, 0.227], ["O", 0.6494, 0.6804, 0.3882], ["O", 0.2479, 0.7654, 0.9145], ["Zn", 0.264, 0.745, 0.4085], ["Zn", 0.7639, 0.3321, 0.501], ["O", 0.249, 0.2616, 0.769], ["Mg", 0.1303, 0.1618, 0.3037], ["O", 0.747, 0.9814, 0.8522], ["O", 0.1178, 0.0169, 0.6331], ["Zn", 0.6369, 0.5818, 0.5169], ["Mg", 0.4215, 0.4928, 0.6752], ["Zn", 0.9032, 0.3469, 0.2134], ["O", 0.2788, 0.0343, 0.8458], ["O", 0.7077, 0.761, 0.7312], ["Zn", 0.7919, 0.6032, 0.7411], ["O", 0.7639, 0.1116, 0.2691], ["O", 0.0079, 0.2031, 0.2047], ["Zn", 0.3838, 0.0289, 0.71], ["Zn", 0.1849, 0.0757, 0.4974], ["Zn", 0.6492, 0.9981, 0.2494], ["Mg", 0.5801, 0.8247, 0.0835], ["O", 0.8728, 0.8093, 0.9726], ["O", 0.9101, 0.0768, 0.482], ["O", 0.3596, 0.6155, 0.3668], ["Zn", 0.9647, 0.2277, 0.4719], ["O", 0.4021, 0.3797, 0.1009], ["Zn", 0.8605, 0.8742, 0.1147], ["Zn", 0.1589, 0.8959, 0.2573], ["Zn", 0.7399, 0.9107, 0.6754], ["Zn", 0.192, 0.6568, 0.0278], ["Mg", 0.8425, 0.4373, 0.9516], ["Zn", 0.8982, 0.0921, 0.1928], ["O", 0.3321, 0.1079, 0.4375], ["O", 0.0864, 0.7537, 0.7099], ["O", 0.4769, 0.3865, 0.7974], ["Zn", 0.2824, 0.9111, 0.9647], ["Zn", 0.045, 0.2671, 0.0572], ["Zn", 0.1872, 0.8657, 0.633], ["Mg", 0.3573, 0.6595, 0.8578], ["Zn", 0.835, 0.2478, 0.7162], ["O", 0.2129, 0.4442, 0.3103], ["Zn", 0.965, 0.4843, 0.6049], ["Zn", 0.684, 0.2515, 0.292], ["O", 0.4789, 0.8216, 0.4692], ["O", 0.4408, 0.9055, 0.0182], ["O", 0.3335, 0.9253, 0.6089], ["Mg", 0.6419, 0.3612, 0.8285], ["O", 0.2957, 0.5524, 0.7581], ["O", 0.704, 0.9167, 0.1207], ["O", 0.8132, 0.3132, 0.862], ["O", 0.2906, 0.5994, 0.1219], ["O", 0.8747, 0.6175, 0.6122], ["O", 0.4499, 0.7502, 0.762], ["Zn", 0.2665, 0.1038, 0.1085], ["O", 0.0569, 0.6533, 0.9597], ["O", 0.4686, 0.5933, 0.9621], ["Zn", 0.1823, 0.6277, 0.6635], ["O", 0.7514, 0.3886, 0.2354], ["Mg", 0.5816, 0.6644, 0.7342], ["Mg", 0.2647, 0.1874, 0.907], ["O", 0.3295, 0.3999, 0.5784], ["Mg", 0.4946, 0.7054, 0.3507], ["Zn", 0.9449, 0.7629, 0.6189], ["O", 0.679, 0.2138, 0.4589], ["O", 0.0599, 0.9452, 0.8886], ["Mg", 0.3375, 0.4639, 0.4236], ["O", 0.8962, 0.3287, 0.5918], ["O", 0.732, 0.9128, 0.3766], ["O", 0.1983, 0.9595, 0.1032], ["O", 0.8612, 0.6347, 0.305], ["Mg", 0.232, 0.5994, 0.2639], ["Zn", 0.0413, 0.5629, 0.832], ["O", 0.4938, 0.7534, 0.195], ["Mg", 0.0946, 0.3953, 0.401], ["O", 0.4451, 0.1695, 0.6279], ["O", 0.3074, 0.876, 0.3208], ["O", 0.6638, 0.0044, 0.5712], ["O", 0.1387, 0.7286, 0.3002], ["Mg", 0.1246, 0.0633, 0.7898], ["O", 0.4104, 0.3279, 0.3728], ["O", 0.9447, 0.1213, 0.7702], ["O", 0.6144, 0.7625, 0.9454], ["Mg", 0.6666, 0.4427, 0.1109], ["Zn", 0.6112, 0.8889, 0.4722], ["Zn", 0.493, 0.3892, 0.2493], ["O", 0.547, 0.2376, 0.2195], ["Mg", 0.9594, 0.0323, 0.6296], ["O", 0.5109, 0.0044, 0.8056], ["O", 0.1278, 0.1633, 0.9847], ["Zn", 0.4475, 0.6131, 0.1251], ["O", 0.5665, 0.5246, 0.211], ["Zn", 0.3798, 0.9548, 0.4424], ["Zn", 0.4531, 0.434, 0.955], ["Zn", 0.0599, 0.0124, 0.0322], ["Zn", 0.7268, 0.0369, 0.0112], ["Zn", 0.6379, 0.1, 0.8151], ["Mg", 0.9667, 0.9497, 0.3824], ["O", 0.9495, 0.3865, 0.0621], ["O", 0.6041, 0.129, 0.9766], ["O", 0.5151, 0.6031, 0.6041], ["Zn", 0.2211, 0.406, 0.7098], ["Zn", 0.0112, 0.6825, 0.3798], ["O", 0.8921, 0.0699, 0.0216], ["Zn", 0.4129, 0.8953, 0.2044]]}, "run_times": ["r²SCAN and HSE06 on the channel's crystal in our DFT code (8 atoms): 8 s on 16 vCPUs (Intel Xeon).", "melt, quench and vibrations of the glass with PET-MAD, 6 runs (140 atoms): 3,059 to 4,042 s each on 4 vCPUs (AMD EPYC).", "r²SCAN relaxation of the glass in our DFT code, 6 runs (140 atoms): 159 to 764 s each on 16 vCPUs (AMD EPYC, Intel Xeon).", "levels of the glass in our DFT code, once with HSE06 and twice with dielectric-dependent PBE0, 6 runs (140 atoms): 605 to 1,237 s each on 16 vCPUs (AMD EPYC, Intel Xeon).", "melt and quench of the insulator on the channel with PET-MAD, 10 runs (310 atoms): 1,336 to 2,126 s each on 16 vCPUs (AMD EPYC).", "r²SCAN relaxation of the stack in our DFT code, 10 runs (406 atoms): 309 to 1,459 s each on 16 vCPUs (AMD EPYC, Intel Xeon)."]}